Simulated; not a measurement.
{"formula": "Sc5TiZn4", "space_group": "P4/mmm", "property": "Bader charges", "method": {"name": "r²SCAN, with Bader's analysis of the density", "program": "our DFT code", "known_error": "In our tests on over 100 crystals, our DFT code's and VASP's mean charges of an element differed by 0.01 e in the median, and by about 0.3 e at most, in perchlorates, where our DFT code's match a calculation with all the electrons."}, "notes": ["Sites are numbered by element in the order of the structure's list, and are given only where an element's atoms differ by 0.05 e or more.", "A Bader charge is not an oxidation state: in a salt it's usually smaller, and in an alloy it also counts how the atoms share the space.", "Our own script averages the atoms' charges, and gives any maximum of the density on a bond between two like atoms of a non-metal or metalloid to those atoms.", "Electrons between the atoms, as in an electride, count as an atom's unless the density has a maximum there.", "The remaining notes are on the crystal's structure and ground state.", "r²SCAN can give a metal moments that are too large, or that the real one lacks, and can choose the wrong order."], "values": {"mean_charges_e": {"Sc": 1.36, "Ti": -0.88, "Zn": -1.48}, "charges_of_unlike_sites_e": {"Sc1": 1.45, "Sc2": 1.45, "Sc3": 1.23}, "mean_basin_volumes_Å3": {"Sc": 12.8, "Ti": 26.9, "Zn": 24.9}}, "structure": {"cell": {"a": 3.293, "c": 17.582}, "sites": [["Sc", "1a", 0, 0, 0], ["Sc", "2g", 0, 0, 0.1918], ["Sc", "2g", 0, 0, 0.3869], ["Ti", "1d", 0.5, 0.5, 0.5], ["Zn", "2h", 0.5, 0.5, 0.0956], ["Zn", "2h", 0.5, 0.5, 0.29]], "relaxed_in": "r²SCAN", "starting_structure": "a calculated one from the Alexandria database"}, "ground_state": {"method": "r²SCAN", "program": "our DFT code", "energy_above_hull_meV_per_atom": 32, "magnetic_order": "antiferromagnetic"}, "run_times": {"this_property": ["Our DFT code, r²SCAN single point with Bader charges (20 atoms, 256 k-points, spin-polarised): 46 s on 16 vCPUs (AMD EPYC)."]}}